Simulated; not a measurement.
{"film": "Ir", "face": "Ir(111)", "precursor": "Ir(hfac)(CO)2", "co_reactants": ["O3"], "abbreviations": {"Hhfac": "hexafluoroacetylacetone (enol), C5H2O2F6", "hfac": "hexafluoroacetylacetonate, C5HO2F6"}, "about": "A calculated cycle of thermal atomic layer deposition (ALD), in growth on one face of the film itself, so it says nothing of nucleation on another material. Its values are calculated, and use a measurement only where they say so. The precursor and the process may never have been tried, and volatility wasn't calculated. * marks an adsorbed species, (g) a gas and (s) a solid. Formulas show which atoms are joined, and no multiple bonds.", "caveat": "In rev-vdW-DF2's tests of this slab with Cl, CO and an adatom, a finer k-mesh than the energies' moved an energy of adsorption by up to 0.02 eV (1.0%), a wider cell (where the site was the same) by 0.05 eV (2.3%), and more held layers by 0.06 eV (2.9%), where the percentages are of those energies' mean size.", "series": ["Thermal ALD on Ir(111) with O3, in which the metal's precursor changes", "Thermal ALD on Ir(111) from Ir(hfac)(CO)2, in which the co-reactant changes", "Thermal ALD from Ir(hfac)(CO)2 and O3, in which the film or its face changes"], "conditions": "Ir(hfac)(CO)2 at 10 Pa for 2 s, then O3 at 100 Pa for 10 s, each followed by 5 s in vacuum.", "method": {"slab": "The slab was cut from the crystal at rev-vdW-DF2's lattice (a = 3.859 Å), and is 11.1 Å thick, with its lowest 67% of atoms held.", "dft": "Plane-wave PAW DFT in our DFT code. Each adsorbed fragment and each step was calculated alone on a slab about 11 to 14 Å wide. Learned potentials proposed poses and paths, and rev-vdW-DF2 gave the structures and the adsorbates' harmonic vibrations. r²SCAN+rVV10, optB88-vdW and RPBE are single points on those. optB88-vdW is close kin to rev-vdW-DF2, so their agreement shows little. RPBE has no dispersion, and can leave a molecule unbound on those structures, which acts as a false barrier to its landing, so its kinetics means little for bulky precursors.", "network": "The steps were listed by rule: the loss of each ligand, the scissions of small fragments, chosen transfers of H and of ligands, and the ways to volatile products. A step outside that list may be faster. A metal complex or silane that any of our cycles doses is taken only in the pose in which it lands, even where a step makes it on the face. Some have a form that is lower by 0.2 to about 2 eV, so such a step can be far too slow. A larger ligand breaks down only by the one or two routes that a rough search with the learned potential PET-MAD found easiest, and takes H in one order. That choice matters: for one Ru precursor, adding other cycles' carbon fragments cut the growth 7 to 600 times, and the precursor's own deposition thousands of times.", "rates": "Harmonic transition-state theory, on the adsorbates' own modes less a saddle's lowest, with those under 50 cm⁻¹ raised to that, and ideal gases with their full entropy. There's no tunnelling, and equivalent paths count once. Diffusion and a molecule's landing in its adsorbed state are assumed to have no barrier. An atom joins or leaves a solid, with no barrier, as a bare adatom. On a flat face a lone one usually lies well above the solid, so the last ligand may leave more easily at a real step or island. A metal atom can also do so with one of the face's O, as at a kink, and in a further run with one halogen. Either can give etching, which may or may not be real. Where DFT's layers of a compound film's own elements, or of Al or Zn, gather into islands, atoms also pass straight between those and the solids, which can speed etching as well as growth, though a step's values are a lone adatom's. Other atoms first have to leave theirs.", "simulation": "Our own mean-field rate equations, with 15 sites a nm² and nothing fitted to measurements, ran from the clean face for up to 100 cycles. Residues can go on building up for thousands, so even a growth that isn't marked as still changing may later fall, or stop. By-products never return, one with a metal, Si or B but no C or H leaves no faster than its vapour pressure in that functional allows (where it isn't also a reactant, and the calculated solids and 100 Pa of O2 can make it up; RPBE's is often many powers of ten above the others', and can give false etching), and the face keeps its structure. In a cycle, residues stay on top and block the face, and a solid that their chemical potentials favour is only noted. The precursor was also run by itself, on the steps that all its cycles on this face share, and once more with its metal's carbides, nitrides, oxides and phosphides free to grow and one atomic layer of the film within reach. Any carbon of its own can also become graphite, with no barrier, in a third such run, and in no other. In those three its own O, and its N except on a nitride, are crowded as its other fragments are. No other solid has a surface of its own, so the model can miss the growth of an oxide that ends a real window. The cycles ended sooner only where they repeated exactly, or were very slow to integrate. Any others are marked as still changing if their deposit varied by over 5% plus 0.005 atoms a nm² in the last 30, unless they swing. A swing's mean can depend on the time steps. Bare foreign adatoms that are under 1e-20 a site name no solid, unless the face also holds islands of them, or bare carbon chains.", "crowding": "A fragment's binding weakens as in DFT's layers of it, or of one with the same two or more atoms other than H, and steeply beyond the densest, which a small cell can make too sharp for a large ligand. Any other, and NH3, is raised by the layer's spreading pressure times its van der Waals footprint, and if it's volatile by at most its binding. Any attraction in DFT's layers is left out, unless single atoms gather into islands. A gas with a calculated vapour pressure counts as volatile above 1e-4 Pa, a sharp switch that can itself start or stop the growth. Only this cycle's own layers lend their curves, so another cycle on this face may crowd the same fragment differently. A molecule that may lie on top of the layer takes almost no room, so one that evaporates slowly can pile up past a layer. A metal complex's saddle is raised as its reactants are, and any other by the mean of its two sides. There are no hydrogen bonds between unlike species, so NH3 and H2O are hindered too much. In 5678 of our rev-vdW-DF2 calculations of a fragment or a saddle in a layer of another, made after this rule was chosen, the mean rise was 0.52 eV, and 0.80 eV by this rule, whose mean error was 0.50 eV (77% of the rises' mean size). 40% of those layers were of O, CO, Cl or F, and 75% on pure metals. A full layer can jam, since a step's products need their whole size in it, which can give a false lack of growth. Growth can be very sensitive to those sizes: making one residue 7% smaller cut one cycle's a hundredfold, and giving fragments that differ only in H their own sizes, in place of one, moved some onsets by over 200 K, in several functionals alike. The model also assumes that H crowds only H, that bare metal atoms crowd only each other, that a co-reactant's own O, N, halogen, Si, B, Al or Zn species crowd only each other (but for O beside a halide or oxide precursor), and that all the rest crowd each other. In DFT's layers those groups do crowd each other. The assumption stands in for a real layer's defects and for reactions on top of it, so the groups' amounts can add up to more than a real face holds. One further run has a single group. Where a layer was calculated in two cells, and its lone fragment binds more strongly in the wider one than in the narrower, that gain is left out, as is any smaller repulsion."}, "checks_against_measurements": ["This model missed our pass mark against published processes (70% of each outcome right, and temperatures within 50 K, better than guessing their median and 75% in order). So did an earlier version, whose cases guided its changes. It ran at its own doses, on flat faces, and is fitted to no case, but wasn't built blind to any. Growth counted, self-limited or not, at any temperature that the paper tried, unless one foreign solid stayed favoured. The figures are rev-vdW-DF2's. Its new cases are too few for a pass. Of 6 processes that grew the metal, it grew it in 3, but all of those are just old cases with one more dose. In 6 that grew an oxide or a nitride, it grew no metal, but nothing else either. For 7 precursors, its temperatures of decomposition were a mean 219 K from the published ones (42% of the absolute temperature; +162 K with its sign), or 120 K (23%; +40 K) if their carbon can become graphite, against 85 K for guessing their median. Many of the published ones are only upper bounds, and one is disputed. On the old cases, which are no test of the changes, it grew the metal in 19 of the 24 that did (RPBE in 4, and rev-vdW-DF2 in 2 if every adsorbate crowds every other), and wrongly in 3 of the 11 that didn't. It was off by 78 K (16%; +58 K) in 18 lowest reported temperatures of growth, against 47 K for guessing, and by 267 K (50%; +255 K) in 8 of decomposition, or 126 K (24%; +37 K) with graphite, against 86 K. Temperatures outside 50 to 650 °C count as those ends, and without graphite 9 of the 15 precursors didn't decompose below 650 °C. Most of the processes that grew the metal burn the ligands of Ru, Rh or Ir, and none confirms the model's growth from a chloride, or of a silicide or an aluminide.", "Against the tabulated enthalpies of 26 whole reactions of 12 precursors (halides, carbonyls and RuO₄), for each molecule of precursor, the mean absolute error was 1.57 eV (47% of the mean size) in rev-vdW-DF2, 1.59 (47%) in r²SCAN+rVV10, 1.94 (57%) in optB88-vdW and 1.76 (52%) in RPBE. Every one was too far uphill in every method, so the methods' spread doesn't show this error. VASP repeated three of them in all but RPBE, and was a further 0.05 to 0.36 eV uphill (2% to 13% of the error). In rev-vdW-DF2, 93 differences between them of over 0.3 eV (5.1 on average) were 15% off, and 95% had the right sign. So rev-vdW-DF2 missed our pass mark (0.5 eV and 15%). For 3 that burn two precursors' ligands, the mean absolute error was 5.53 eV (8.9% of the mean size) in rev-vdW-DF2, 4.46 (7.1%) in r²SCAN+rVV10, 5.67 (9.1%) in optB88-vdW and 4.88 (7.8%) in RPBE. So rev-vdW-DF2 missed our pass mark (the same).", "Against 15 barriers of small molecules on Ru, Rh, Ir and NiAl, derived from measurements (three are those of functionals that match molecular beams, one of them RPBE), the mean absolute error was 0.41 eV (46% of the mean size) in rev-vdW-DF2, 0.50 (55%) in r²SCAN+rVV10, 0.35 (39%) in optB88-vdW and 0.16 (18%) in RPBE. On average rev-vdW-DF2 put the 7 from the gas 0.56 eV (77%) too low, the 5 splittings on the surface 0.29 eV (31%) too low and the 3 recombinations 0.28 eV (22%) too high. In rev-vdW-DF2, 29 differences between them of over 0.2 eV (0.87 on average) were 58% off, and 86% had the right sign. So rev-vdW-DF2 missed our pass mark (0.2 eV and 25%, with differences under 50% off and 85% right in sign). RPBE met it. Trends between faces are barely tested. No measured case had a halogen, a precursor or a large ligand, or was on Mo or a silicide.", "Against 9 binding energies of H, O and small molecules on Ru, Rh and Ir, derived from measurements, the mean absolute error was 0.33 eV (29% of the mean size) in rev-vdW-DF2, 0.49 (43%) in r²SCAN+rVV10, 0.33 (29%) in optB88-vdW and 0.29 (25%) in RPBE. In rev-vdW-DF2, all of them were too strong. RPBE's error is mostly that of NH₃ and two alkanes, which it binds too weakly or not at all. In rev-vdW-DF2, 7 differences between them of over 0.2 eV (0.61 on average) were 25% off, and 100% had the right sign. So rev-vdW-DF2 missed our pass mark (0.2 eV and 25%, with differences under 50% off and 85% right in sign). Trends between faces are barely tested. No measured case had a halogen, a precursor or a large ligand, or was on Mo or a compound."], "this_network": {"fragments": 77, "steps": {"with a saddle": 129, "with no saddle on their lowest proposed path": 1, "with an estimated top": 4, "dropped, since a fragment of theirs falls apart by itself": 1, "left out for want of a value": 1}, "layers": 12, "left_out": ["CH3CH* + O* → CH3C* + OH*"]}, "how_steps_are_given": "Each functional's list is the reaction energy and the barrier (electronic, in eV), and log10 of the rate constant per second at 200, 300 and 400 °C. All are for the bare face, and count from reactants that lie apart, so crowding changes them. A rate is the constant times each reactant's coverage, and a landing's is for one site at its dose's pressure. The bonds and the prefactor are rev-vdW-DF2's, and the prefactor goes with the electronic barrier at 300 °C. The lists of fastest steps rank only scissions, chosen transfers and desorption, and not additions or most other reverse steps, which may be faster.", "cycle": {"simulation": "rev-vdW-DF2's at 350 °C", "outcome": "self-limited growth", "its last cycle's balance for each Ir atom, to two figures, without traces but with side reactions, which an endless supply of gas can make huge": "1.1 Ir(hfac)(CO)2(g) + 1.2e+06 O3(g) → Ir(s) + 0.068 IrO3(g) + 2.7 CF2O(g) + 4 CO2(g) + 0.8 CO(g) + 1.8e+06 O2(g) + 1.1 HF(g)", "route": "One closed route along that cycle's net flows, for one unit of Ir. Others run beside it, so its net reaction needn't be the balance.", "net": {"reaction": "Ir(hfac)(CO)2(g) + 15/2 O3(g) → Ir(s) + 5/2 CF2O(g) + 9/2 CO2(g) + 15/2 O2(g) + HF(g)", "electronic energy, and free energy at 200, 300 and 400 °C with each gas at 1 bar, in eV": {"rev-vdW-DF2": [-26.37, -31.31, -32.33, -33.33], "r²SCAN+rVV10": [-29.72, -34.65, -35.68, -36.68], "optB88-vdW": [-26.6, -31.53, -32.55, -33.56], "RPBE": [-27.82, -32.75, -33.77, -34.78]}, "agreement": "The functionals agree on the sign at 300 °C, where they differ by up to 3.35 eV, or 10% of its mean size.", "by_other_methods": {"about": "Enthalpy at 298 K, partly from measurement. The gases and the solid's free atoms are in each method, in Gaussians, with rev-vdW-DF2's vibrations. The atoms condense by their elements' measured enthalpies of sublimation (CRC Handbook, 2000), and a compound forms from its elements in rev-vdW-DF2. It has no spin–orbit coupling, whose lowering of a heavy atom would put deposition further downhill. No rate or simulation uses it. Against the tabulated enthalpies of 12 reductions of gaseous halides and oxides by H₂, the mean absolute error was 0.46 eV (20% of the mean size) in ωB97M-V, 0.55 (23%) in ωB97M(2) and 0.35 (15%) in CCSD(T). So ωB97M-V missed our pass mark (0.5 eV and 15%). On the 26 reactions by which the slabs' methods were checked, the mean absolute error was 0.72 eV (21% of the mean size) in ωB97M-V, 0.85 (25%) in ωB97M(2) and 0.32 (9.4%) in CCSD(T). On the 3 that burn ligands, the mean absolute error was 1.68 eV (2.7% of the mean size) in ωB97M-V, 1.68 (2.7%) in ωB97M(2) and 0.32 (2.1%) in CCSD(T) (on the 1 that gave a value). No scored case had Rh or Ir.", "enthalpy_at_25_°C_eV": {"CCSD(T)": -28.75, "ωB97M-V": -31.32, "ωB97M(2)": -30.43}}}, "doses": [{"dose": "Ir(hfac)(CO)2", "sum": "Ir(hfac)(CO)2(g) + 1/2 F* + 13/2 O* → Ir(s) + 5/2 CF2O(g) + 4 CO2(g) + HF(g) + 1/2 CF*", "steps": [{"step": "Ir(hfac)(CO)2(g) → Ir(hfac)(CO)2*", "rev-vdW-DF2": [-2.85, 0.0, 3.6, 3.5, 3.5], "r²SCAN+rVV10": [-3.62, 0.0, 3.6, 3.5, 3.5], "optB88-vdW": [-2.84, 0.0, 3.6, 3.5, 3.5], "RPBE": [-0.07, 0.0, -2.3, -2.4, -2.4]}, {"step": "Ir(hfac)(CO)2* → Ir(hfac)(CO)* + CO*", "rev-vdW-DF2": [-0.17, 0.32, 9.6, 10.3, 10.7], "r²SCAN+rVV10": [-0.23, 0.28, 10.1, 10.6, 11.0], "optB88-vdW": [-0.2, 0.3, 9.8, 10.4, 10.8], "RPBE": [-0.38, 0.22, 10.6, 11.1, 11.4], "bonds_at_the_saddle": "Ir–C 2.92 Å", "log10_prefactor": 13.1}, {"step": "Ir(hfac)(CO)* → Ir(hfac)* + CO*", "rev-vdW-DF2": [-0.08, 0.44, 8.3, 9.2, 9.9], "r²SCAN+rVV10": [0.15, 0.65, 6.2, 7.4, 8.3], "optB88-vdW": [-0.07, 0.43, 8.5, 9.4, 10.0], "RPBE": [-1.31, 0.0, 13.0, 13.1, 13.1], "bonds_at_the_saddle": "Ir–C 2.72 Å", "log10_prefactor": 13.1}, {"step": "Ir(hfac)* → Ir(CF3C(O)CC(CF3)O)* + H*", "rev-vdW-DF2": [0.0, 1.24, 1.0, 2.9, 4.4], "r²SCAN+rVV10": [-0.38, 1.02, 3.4, 5.0, 6.1], "optB88-vdW": [0.13, 1.4, -0.7, 1.6, 3.2], "RPBE": [1.36, 2.58, -13.3, -8.8, -5.6], "bonds_at_the_saddle": "C–H 1.50 Å", "log10_prefactor": 13.9}, {"step": "Ir(CF3C(O)CC(CF3)O)* → Ir* + CF3C(O)CC(CF3)O*", "rev-vdW-DF2": [0.37, 1.01, 2.5, 4.5, 5.8], "r²SCAN+rVV10": [0.48, 1.1, 1.5, 3.6, 5.1], "optB88-vdW": [0.31, 0.95, 3.2, 5.0, 6.3], "RPBE": [0.12, 0.87, 4.0, 5.7, 6.8], "bonds_at_the_saddle": "Ir–O 2.61 Å", "log10_prefactor": 13.4}, {"step": "CF3C(O)CC(CF3)O* → CC(CF3)O* + CF3CO*", "rev-vdW-DF2": [-0.19, 0.61, 6.9, 7.9, 8.6], "r²SCAN+rVV10": [-0.28, 0.56, 7.4, 8.3, 9.0], "optB88-vdW": [-0.11, 0.7, 5.9, 7.1, 7.9], "RPBE": [-0.24, 0.77, 5.0, 6.4, 7.3], "bonds_at_the_saddle": "C–C 1.98 Å", "log10_prefactor": 13.2}, {"step": "CC(CF3)O* → CF3CO* + C*", "rev-vdW-DF2": [-0.12, 0.64, 6.4, 7.6, 8.4], "r²SCAN+rVV10": [-0.22, 0.62, 6.6, 7.8, 8.6], "optB88-vdW": [-0.13, 0.65, 6.3, 7.5, 8.4], "RPBE": [-0.18, 0.63, 6.5, 7.7, 8.5], "bonds_at_the_saddle": "C–C 2.04 Å", "log10_prefactor": 13.3}, {"step": "CF3CO* + O* → CF3C(O)O*", "times": "2", "rev-vdW-DF2": [-0.32, 0.9, 3.4, 5.0, 6.2], "r²SCAN+rVV10": [-0.3, 1.0, 2.4, 4.2, 5.5], "optB88-vdW": [-0.33, 0.9, 3.5, 5.1, 6.3], "RPBE": [-0.57, 1.02, 2.1, 4.0, 5.3], "bonds_at_the_saddle": "C–O 1.92 Å", "log10_prefactor": 13.0}, {"step": "CF3C(O)O* → CF2C(O)O* + F*", "times": "2", "rev-vdW-DF2": [0.48, 1.44, -1.9, 0.7, 2.5], "r²SCAN+rVV10": [0.33, 1.49, -2.6, 0.2, 2.1], "optB88-vdW": [0.45, 1.39, -1.5, 1.0, 2.8], "RPBE": [0.95, 1.77, -5.6, -2.3, 0.0], "bonds_at_the_saddle": "C–F 2.08 Å", "log10_prefactor": 13.3}, {"step": "CF2C(O)O* → CFC(O)O* + F*", "times": "2", "rev-vdW-DF2": [-0.05, 0.46, 8.4, 9.3, 9.9], "r²SCAN+rVV10": [0.06, 0.58, 7.2, 8.3, 9.0], "optB88-vdW": [-0.09, 0.4, 9.0, 9.8, 10.3], "RPBE": [-0.25, 0.31, 10.1, 10.6, 11.0], "bonds_at_the_saddle": "C–F 1.74 Å", "log10_prefactor": 13.3}, {"step": "CFC(O)O* → CC(O)O* + F*", "times": "2", "rev-vdW-DF2": [-0.03, 0.57, 7.4, 8.4, 9.1], "r²SCAN+rVV10": [-0.07, 0.58, 7.2, 8.3, 9.0], "optB88-vdW": [-0.02, 0.55, 7.5, 8.5, 9.2], "RPBE": [-0.08, 0.59, 7.1, 8.2, 8.9], "bonds_at_the_saddle": "C–F 1.97 Å", "log10_prefactor": 13.4}, {"step": "CC(O)O* → CO2* + C*", "times": "2", "rev-vdW-DF2": [-0.21, 0.53, 8.1, 9.1, 9.8], "r²SCAN+rVV10": [-0.23, 0.52, 8.2, 9.2, 9.8], "optB88-vdW": [-0.26, 0.51, 8.3, 9.2, 9.9], "RPBE": [-0.51, 0.56, 7.8, 8.9, 9.6], "bonds_at_the_saddle": "C–C 2.01 Å", "log10_prefactor": 13.8}, {"step": "CO* + O* → CO2*", "times": "2", "rev-vdW-DF2": [0.8, 1.28, -0.9, 1.5, 3.2], "r²SCAN+rVV10": [0.99, 1.42, -2.3, 0.4, 2.2], "optB88-vdW": [0.75, 1.3, -1.0, 1.4, 3.0], "RPBE": [0.36, 1.35, -1.5, 1.0, 2.7], "bonds_at_the_saddle": "O–C 1.76 Å", "log10_prefactor": 12.8}, {"step": "CO2* → CO2(g)", "times": "4", "rev-vdW-DF2": [0.17, 0.17, 12.3, 12.5, 12.6], "r²SCAN+rVV10": [0.26, 0.26, 11.4, 11.7, 11.9], "optB88-vdW": [0.22, 0.22, 11.8, 12.0, 12.2], "RPBE": [-0.1, 0.0, 13.0, 13.1, 13.1], "log10_prefactor": 14.0}, {"step": "C* + F* → CF*", "times": "3", "rev-vdW-DF2": [-0.6, 0.97, 2.4, 4.2, 5.5], "r²SCAN+rVV10": [-0.49, 1.09, 1.1, 3.1, 4.6], "optB88-vdW": [-0.56, 0.99, 2.1, 4.0, 5.3], "RPBE": [-0.67, 0.98, 2.3, 4.1, 5.4], "bonds_at_the_saddle": "C–F 1.87 Å", "log10_prefactor": 12.7}, {"step": "CF* + F* → CF2*", "times": "5/2", "rev-vdW-DF2": [0.57, 0.91, 2.9, 4.6, 5.7], "r²SCAN+rVV10": [0.62, 0.94, 2.5, 4.3, 5.5], "optB88-vdW": [0.56, 0.89, 3.0, 4.7, 5.9], "RPBE": [0.56, 0.95, 2.4, 4.2, 5.4], "bonds_at_the_saddle": "F–C 1.81 Å", "log10_prefactor": 12.5}, {"step": "CF2* + O* → CF2O*", "times": "5/2", "rev-vdW-DF2": [-0.01, 0.77, 4.7, 6.2, 7.2], "r²SCAN+rVV10": [-0.03, 0.82, 4.2, 5.7, 6.8], "optB88-vdW": [-0.02, 0.75, 4.9, 6.3, 7.3], "RPBE": [-0.03, 0.73, 5.1, 6.5, 7.5], "bonds_at_the_saddle": "O–C 2.07 Å", "log10_prefactor": 13.0}, {"step": "CF2O* → CF2O(g)", "times": "5/2", "rev-vdW-DF2": [0.48, 0.48, 12.8, 13.1, 13.1], "r²SCAN+rVV10": [0.77, 0.77, 9.6, 11.0, 11.9], "optB88-vdW": [0.49, 0.49, 12.6, 13.1, 13.1], "RPBE": [-0.44, 0.0, 13.0, 13.1, 13.1], "log10_prefactor": 17.3}, {"step": "F* + H* → HF*", "rev-vdW-DF2": [0.08, 0.58, 7.2, 8.2, 8.9], "r²SCAN+rVV10": [0.24, 0.68, 6.2, 7.3, 8.1], "optB88-vdW": [0.11, 0.63, 6.7, 7.8, 8.5], "RPBE": [-0.15, 0.62, 6.9, 7.9, 8.6], "bonds_at_the_saddle": "F–H 1.31 Å", "log10_prefactor": 13.3}, {"step": "HF* → HF(g)", "rev-vdW-DF2": [0.17, 0.17, 11.9, 12.1, 12.2], "r²SCAN+rVV10": [0.22, 0.22, 11.3, 11.6, 11.7], "optB88-vdW": [0.19, 0.19, 11.7, 11.9, 12.0], "RPBE": [0.03, 0.03, 13.0, 13.1, 13.1], "log10_prefactor": 13.5}, {"step": "Ir* → Ir(s)", "reaction_energy_eV": {"rev-vdW-DF2": -1.83, "r²SCAN+rVV10": -1.93, "optB88-vdW": -1.73, "RPBE": -1.72}}]}, {"dose": "O3", "sum": "15/2 O3(g) + 1/2 CF* → 1/2 CO2(g) + 15/2 O2(g) + 1/2 F* + 13/2 O*", "steps": [{"step": "O3(g) → O3*", "times": "15/2", "rev-vdW-DF2": [-2.67, 0.0, 5.1, 5.0, 5.0], "r²SCAN+rVV10": [-3.07, 0.0, 5.1, 5.0, 5.0], "optB88-vdW": [-2.73, 0.0, 5.1, 5.0, 5.0], "RPBE": [-1.75, 0.0, 5.1, 5.0, 5.0]}, {"step": "O3* → O2* + O*, with no saddle by assumption", "times": "15/2", "note": "Many starts of O3* fell apart as they relaxed on the learned potential PET-MAD, so the simulation lets it split and rejoin with no saddle, beside any path that has one. DFT didn't test that.", "reaction_energy_eV": {"rev-vdW-DF2": -2.21, "r²SCAN+rVV10": -2.34, "optB88-vdW": -2.23, "RPBE": -2.12}}, {"step": "CF* + O* → CFO*", "times": "1/2", "rev-vdW-DF2": [0.0, 1.77, -5.6, -2.3, 0.0], "r²SCAN+rVV10": [-0.01, 1.87, -6.7, -3.2, -0.8], "optB88-vdW": [-0.07, 1.76, -5.4, -2.2, 0.1], "RPBE": [-0.18, 1.74, -5.3, -2.1, 0.2], "bonds_at_the_saddle": "O–C 1.90 Å", "log10_prefactor": 13.3}, {"step": "CFO* → CO* + F*", "times": "1/2", "rev-vdW-DF2": [-0.64, 0.3, 10.3, 10.9, 11.3], "r²SCAN+rVV10": [-0.68, 0.36, 9.6, 10.3, 10.8], "optB88-vdW": [-0.73, 0.24, 10.9, 11.4, 11.7], "RPBE": [-0.81, 0.18, 11.6, 11.9, 12.1], "bonds_at_the_saddle": "C–F 1.49 Å", "log10_prefactor": 13.5}, {"step": "CO* + O* → CO2*", "times": "1/2", "values": "as above"}, {"step": "CO2* → CO2(g)", "times": "1/2", "values": "as above"}, {"step": "O2* → O2(g)", "times": "15/2", "rev-vdW-DF2": [1.59, 1.59, 0.3, 3.2, 5.1], "r²SCAN+rVV10": [1.55, 1.55, 0.8, 3.6, 5.5], "optB88-vdW": [1.61, 1.61, 0.2, 3.0, 5.0], "RPBE": [0.87, 0.87, 8.0, 9.5, 10.5], "log10_prefactor": 17.2}]}]}, "competing_reactions": {"fastest_steps_of_each_reactant_and_ligand": {"Ir(hfac)(CO)2*": [{"step": "Ir(hfac)(CO)2* → Ir(hfac)(CO)* + CO*", "values": "as above"}, {"step": "Ir(hfac)(CO)2* → Ir(CO)2* + hfac*", "note": "Its top is the highest of several saddles.", "rev-vdW-DF2": [0.14, 0.85, 4.2, 5.8, 6.9], "r²SCAN+rVV10": [0.12, 0.81, 4.6, 6.1, 7.2], "optB88-vdW": [0.18, 0.87, 3.9, 5.6, 6.7], "RPBE": [-0.08, 0.88, 3.9, 5.5, 6.7], "bonds_at_the_saddle": "Ir–O 2.31 Å", "log10_prefactor": 13.3}, {"step": "Ir(hfac)(CO)2* → Ir(CF3C(O)CC(CF3)O)(CO)2* + H*", "rev-vdW-DF2": [-0.1, 1.06, 3.5, 5.3, 6.6], "r²SCAN+rVV10": [-0.16, 1.05, 3.7, 5.4, 6.7], "optB88-vdW": [0.01, 1.18, 2.2, 4.2, 5.6], "RPBE": [-0.15, 1.0, 4.1, 5.8, 7.0], "bonds_at_the_saddle": "C–H 1.47 Å", "log10_prefactor": 14.6}, {"step": "Ir(hfac)(CO)2* → Ir(hfac)(CO)2(g)", "rev-vdW-DF2": [2.85, 2.85, -10.7, -5.4, -1.8], "r²SCAN+rVV10": [3.62, 3.62, -18.9, -12.2, -7.5], "optB88-vdW": [2.84, 2.84, -10.7, -5.4, -1.7], "RPBE": [0.07, 0.07, 13.0, 13.1, 13.1], "log10_prefactor": 19.6}], "O3*": [{"step": "O3* → O2* + O*", "note": "Its lowest proposed path had no saddle. Any further barrier is the height of a pose on that path over the lowest one.", "rev-vdW-DF2": [-2.21, 0.0, 12.6, 12.5, 12.5], "r²SCAN+rVV10": [-2.34, 0.0, 12.9, 12.9, 12.8], "optB88-vdW": [-2.23, 0.0, 12.8, 12.8, 12.7], "RPBE": [-2.12, 0.04, 12.0, 12.1, 12.1], "log10_prefactor": 12.5}, {"step": "O3* → O3(g)", "rev-vdW-DF2": [2.67, 2.67, -11.4, -6.6, -3.2], "r²SCAN+rVV10": [3.07, 3.07, -15.6, -10.0, -6.2], "optB88-vdW": [2.73, 2.73, -12.0, -7.1, -3.6], "RPBE": [1.75, 1.75, -1.5, 1.6, 3.7], "log10_prefactor": 16.9}], "CO*": [{"step": "CO* → CO(g)", "rev-vdW-DF2": [2.18, 2.18, -6.5, -2.7, 0.0], "r²SCAN+rVV10": [2.43, 2.43, -9.2, -4.8, -1.8], "optB88-vdW": [2.13, 2.13, -6.0, -2.3, 0.4], "RPBE": [1.8, 1.8, -2.5, 0.7, 2.9], "log10_prefactor": 16.5}, {"step": "CO* → C* + O*", "rev-vdW-DF2": [1.25, 3.12, -20.5, -14.8, -10.8], "r²SCAN+rVV10": [1.18, 3.24, -21.8, -15.9, -11.8], "optB88-vdW": [1.36, 3.23, -21.7, -15.8, -11.7], "RPBE": [1.66, 3.49, -24.5, -18.1, -13.6], "bonds_at_the_saddle": "C–O 1.82 Å", "log10_prefactor": 12.6}], "hfac*": [{"step": "hfac* → CHC(CF3)O* + CF3CO*", "rev-vdW-DF2": [-0.39, 0.44, 8.8, 9.6, 10.2], "r²SCAN+rVV10": [-0.33, 0.55, 7.6, 8.6, 9.3], "optB88-vdW": [-0.39, 0.38, 9.4, 10.1, 10.6], "RPBE": [-1.02, 0.1, 12.4, 12.6, 12.7], "bonds_at_the_saddle": "C–C 2.14 Å", "log10_prefactor": 13.5}, {"step": "hfac* → CF3C(O)CC(CF3)O* + H*", "rev-vdW-DF2": [-0.09, 0.68, 7.6, 8.6, 9.4], "r²SCAN+rVV10": [-0.07, 0.7, 7.4, 8.5, 9.3], "optB88-vdW": [-0.1, 0.78, 6.6, 7.8, 8.6], "RPBE": [-0.44, 0.65, 7.9, 8.9, 9.6], "bonds_at_the_saddle": "C–H 1.54 Å", "log10_prefactor": 14.6}, {"step": "hfac* + O* → CF3C(O)CC(CF3)O* + OH*", "rev-vdW-DF2": [0.17, 1.19, 2.0, 4.1, 5.5], "r²SCAN+rVV10": [0.23, 1.37, 0.1, 2.5, 4.2], "optB88-vdW": [0.16, 1.16, 2.3, 4.3, 5.7], "RPBE": [-0.24, 0.74, 6.8, 8.0, 8.9], "bonds_at_the_saddle": "C–H 1.29 Å, H–O 1.36 Å", "log10_prefactor": 14.5}]}, "the_precursor_alone": {"about": "One dose and purge of the precursor on the clean face at 400 °C, in rev-vdW-DF2's simulation.", "gases_given_off_less_taken_up_per_nm2": {"CO(g)": 6.2, "Ir(hfac)(CO)2(g)": -3.1, "CF3CHO(g)": 2.1, "H2(g)": 0.48, "CO2(g)": 0.32, "HF(g)": 0.11, "O2(g)": 0.1}, "left_on_each_nm2": {"CF*": 4.5, "CF3C(O)CC(CF3)O*": 1.1, "O*": 0.77, "CC(CF3)O*": 0.41, "CF3CO*": 0.15}, "one_of_its_routes": "Ir(hfac)(CO)2(g) → Ir(s) + CF3C(O)CC(CF3)O* + 2 CO(g) + 1/2 H2(g)", "steps": [{"step": "Ir(hfac)(CO)2(g) → Ir(hfac)(CO)2*", "values": "as above"}, {"step": "Ir(hfac)(CO)2* → Ir(hfac)(CO)* + CO*", "values": "as above"}, {"step": "Ir(hfac)(CO)* → Ir(CO)* + hfac*", "note": "Its top is the highest of several saddles.", "rev-vdW-DF2": [0.27, 0.68, 5.7, 6.9, 7.8], "r²SCAN+rVV10": [0.24, 0.67, 5.9, 7.1, 7.9], "optB88-vdW": [0.35, 0.74, 5.1, 6.4, 7.4], "RPBE": [0.34, 0.74, 5.1, 6.4, 7.4], "bonds_at_the_saddle": "Ir–O 3.19 Å", "log10_prefactor": 13.0}, {"step": "hfac* → CF3C(O)CC(CF3)O* + H*", "values": "as above"}, {"step": "Ir(CO)* → Ir* + CO*", "rev-vdW-DF2": [0.11, 0.48, 7.4, 8.2, 8.8], "r²SCAN+rVV10": [0.08, 0.45, 7.6, 8.4, 9.0], "optB88-vdW": [0.12, 0.52, 6.9, 7.9, 8.5], "RPBE": [0.26, 0.73, 4.7, 6.0, 7.0], "bonds_at_the_saddle": "Ir–C 2.27 Å", "log10_prefactor": 12.4}, {"step": "CO* → CO(g)", "times": "2", "values": "as above"}, {"step": "2 H* → H2*", "times": "1/2", "rev-vdW-DF2": [0.96, 1.01, 4.0, 6.0, 7.3], "r²SCAN+rVV10": [1.18, 1.19, 2.2, 4.4, 6.0], "optB88-vdW": [0.88, 0.95, 4.7, 6.5, 7.8], "RPBE": [0.77, 0.93, 4.9, 6.7, 7.9], "bonds_at_the_saddle": "H–H 0.76 Å", "log10_prefactor": 14.9}, {"step": "H2* → H2(g)", "times": "1/2", "rev-vdW-DF2": [0.05, 0.05, 11.1, 11.0, 11.0], "r²SCAN+rVV10": [0.06, 0.06, 11.0, 10.9, 10.9], "optB88-vdW": [0.06, 0.06, 11.0, 10.9, 10.9], "RPBE": [-0.02, 0.0, 11.8, 11.6, 11.5], "log10_prefactor": 11.4}, {"step": "Ir* → Ir(s)", "values": "as above"}]}, "by_thermodynamics": {"about": "Each reactant's most favourable overall reaction by itself or with the film, whatever its rate, among the calculated solids and this network's gases, by rev-vdW-DF2's free energy at 300 °C.", "Ir(hfac)(CO)2": {"reaction": "Ir(hfac)(CO)2(g) → Ir(s) + 15/4 C(s) + 5/4 CF4(g) + 2 CO2(g) + HF(g)", "electronic energy, and free energy at 200, 300 and 400 °C with each gas at 1 bar, in eV": {"rev-vdW-DF2": [-3.37, -5.46, -5.87, -6.27], "r²SCAN+rVV10": [-3.36, -5.46, -5.87, -6.27], "optB88-vdW": [-3.18, -5.28, -5.68, -6.08], "RPBE": [-3.02, -5.12, -5.53, -5.93]}, "agreement": "The functionals agree on the sign at 300 °C, where they differ by up to 0.34 eV, or 6% of its mean size."}, "O3": {"reaction": "3/2 Ir(s) + O3(g) → 3/2 IrO2(s)", "electronic energy, and free energy at 200, 300 and 400 °C with each gas at 1 bar, in eV": {"rev-vdW-DF2": [-5.52, -4.38, -4.16, -3.93], "r²SCAN+rVV10": [-6.27, -5.12, -4.9, -4.68], "optB88-vdW": [-5.96, -4.81, -4.59, -4.37], "RPBE": [-4.19, -3.04, -2.82, -2.6]}, "agreement": "The functionals agree on the sign at 300 °C, where they differ by up to 2.08 eV, or 51% of its mean size."}}, "decomposition_in_the_gas": {"method": "Single points in Gaussian bases in our DFT code, on PBE0-D3(BJ) structures, for the single steps that a search with the learned potential OrbMol-v2 found likeliest. Saddles have transition-state theory's rates, and bonds that break without one a ceiling, from rejoining at every collision. The rates are for 10 Pa of the vapour in 100 Pa of N2, and are forward ones alone, so less is lost where the products rejoin. Surfaces, chains and routes of several steps aren't counted, and can be far faster. Against 5 measured rates of silanes' and aluminium alkyls' eliminations at high pressure, the rates were off by a mean factor of 18.1 in ωB97M-V, 19.8 in PBE0-D3(BJ) and 86.0 in r²SCAN-D4. As free-energy barriers, in ωB97M-V, 8 differences between them of over 0.2 eV (0.68 on average) were 29% off, and 100% had the right sign. So ωB97M-V missed our pass mark (tenfold, with differences under 50% off and 85% right in sign). No transition metal's rate was checked, nor the slowing at low pressure. These rates aren't in the simulation.", "Ir(hfac)(CO)2": {"fastest_at_400_°C": "Ir(hfac)(CO)2 → Ir(hfac)(CO) + CO", "log10 of a ceiling on the calculated channels' forward rate per second at 200, 300 and 400 °C": {"ωB97M-V": [-11.9, -6.6, -2.9], "PBE0-D3(BJ)": [-14.6, -9.0, -4.9], "r²SCAN-D4": [-12.3, -7.7, -4.5], "ωB97M(2)": [-13.8, -8.2, -4.3], "CCSD(T)": [-13.0, -7.5, -3.6]}}, "O3": {"fastest_at_400_°C": "O3 → O2 + O", "log10 of a ceiling on the calculated channels' forward rate per second at 200, 300 and 400 °C": {"ωB97M-V": [0.5, 1.8, 2.7], "PBE0-D3(BJ)": [0.5, 1.8, 2.7], "r²SCAN-D4": [-1.4, 0.2, 1.4], "ωB97M(2)": [0.3, 1.6, 2.5], "CCSD(T)": [-1.6, 0.1, 1.3]}}}}, "simulated_growth": {"about": "Simulated every 25 °C. Growth is the metal's atoms a nm² in the last cycle, and counts from 0.15. It's unlimited, as in chemical vapour deposition, if it's over 30 or if a dose of the precursor by itself still deposits over a quarter as much after 200 to 1,900 s of it, on the shared steps, which lack any traps or routes that this cycle's add. That deposit may then still be changing, by tenfold or more. What one reactant deposits otherwise is named at about that share, and etching is a net loss of the metal. Such rates assume an endless supply of gas. Self-limited growth needn't be saturated, since the cycle may clear the residues that stop a reactant by itself. A window is where growth is self-limited, the metal's share of the deposit is within 9 at.% of the film's, the precursor doesn't go on depositing with its residues, and no foreign solid is named. One is named only if it's favoured at the end of every dose (in unlimited growth, of the precursor's), among the elements and the incomplete set of compounds, nearly all binary, that were calculated. The face also has to hold over one atom a nm² of each of its foreign elements, even if only in whole ligands, so a solid may be favoured within a window too. Of several, the one that gains most for each of its atoms is named, though another may be more stable. Where the cycles swing, and no solid passes that test in all of them, one that passes it in over half of them is named. All four functionals put every checked deposition from a halide, a carbonyl or RuO4 too far uphill, by about half of its enthalpy's mean size, so a lack of growth, or etching, may be false even where they agree.", "doubt": "The precursor's carbon has no sink in the model's main runs, so any that stays shuts the face, and limits the growth by assumption. A lack of deposition by the precursor alone, or a window's upper end, is therefore no sign that it's stable. In the other limit, if its carbon can also become graphite with no barrier, which may be too easy, the precursor alone still stops up to 650 °C in rev-vdW-DF2. Other residues, or fragments that don't reach bare C, can still shut the face, so that is no sign of stability either. IrO2 or IrO3 leaves as fast as its vapour pressure in the model allows at 325 to 350 and 400 to 650 °C in rev-vdW-DF2; 500 to 650 °C in r²SCAN+rVV10; 325 to 650 °C in optB88-vdW. That rate is an upper bound, and the pressure can be several powers of ten off, so any etching, onset or end of growth there is unsure. At 325 °C in r²SCAN+rVV10; 350 to 400 °C in optB88-vdW the cycles don't settle, but swing, and their mean is given. Such swings need the model's uniform layer, and may not be real. Up to 400 °C the film is etched as IrO3 in only some functionals (50 to 400 °C in RPBE), so that may be their error. At 50 °C that gas's vapour pressure is about 1e-21 Pa in rev-vdW-DF2, 1e-30 Pa in r²SCAN+rVV10, 1e-22 Pa in optB88-vdW and 1e2 Pa in RPBE. Near or below the simulated amounts of O*, DFT's layers rebuild the face or react, so their saturation is unsure, and a real face may go on reacting.", "rev-vdW-DF2": {"outcomes": {"50 to 225 °C": "no growth of Ir, with solid IrO2 favoured", "250 °C": "self-limited growth, with solid IrO2 favoured", "275 °C": "no growth of Ir, with solid IrO2 favoured", "300 to 400 °C": "self-limited growth", "425 to 650 °C": "etching"}, "°C": [100, 150, 200, 250, 300, 350, 400], "Ir in a cycle": [0, 0, 0, 0.16, 2.2, 3.1, 1.6], "Ir from the precursor alone, with no sink for its carbon": [0, 0.011, 0, 0, 0, 0, 0], "Ir from the precursor alone, if its residues can form solids, and its carbon graphite, with no barrier": [0, 0.013, 0, 0, 0, 0, 0], "C left in broken ligands by its first dose": [6.0, 6.3, 6.9, 11, 12, 12, 11], "at_225_°C_where_the_cycles_give_no_growth": {"left_on_each_nm2": {"O*": 12, "CF3C(O)O*": 4.6, "F*": 2.3, "IrO3*": 0.12}}}, "r²SCAN+rVV10": {"outcomes": {"50 to 275 °C": "no growth of Ir, with solid IrO2 favoured", "300 °C": "self-limited growth, with solid IrO2 favoured", "325 to 575 °C": "self-limited growth", "600 to 650 °C": "etching"}, "°C": [100, 150, 200, 250, 300, 350, 400], "Ir in a cycle": [0, 0, 0, 0, 0.29, 2.7, 3.2], "Ir from the precursor alone, with no sink for its carbon": [0, 0, 0, 0, 0, 0, 0], "Ir from the precursor alone, if its residues can form solids, and its carbon graphite, with no barrier": [0, 0, 0.0057, 0, 0, 0, 0], "where_the_layer_swings_from_cycle_to_cycle_so_that_the_last_ones'_mean_is_given": "325 °C", "C left in broken ligands by its first dose": [6.8, 6.3, 6.6, 8.8, 12, 12, 12], "at_275_°C_where_the_cycles_give_no_growth": {"left_on_each_nm2": {"O*": 13, "F*": 4.7, "CF3C(O)O*": 3.8}}}, "optB88-vdW": {"outcomes": {"50 to 75 °C": "no growth of Ir, with solid IrO2 favoured", "100 to 125 °C": "no growth of Ir, with solid C favoured", "150 to 225 °C": "no growth of Ir, with solid IrO2 favoured", "250 °C": "self-limited growth, with solid IrO2 favoured", "275 °C": "no growth of Ir, with solid IrO2 favoured", "300 to 400 °C": "self-limited growth", "425 to 650 °C": "etching"}, "°C": [100, 150, 200, 250, 300, 350, 400], "Ir in a cycle": [0, 0, 0, 0.19, 1.7, 1.9, 1.6], "Ir from the precursor alone, with no sink for its carbon": [0, 0.016, 0, 0, 0, 0, 0], "Ir from the precursor alone, if its residues can form solids, and its carbon graphite, with no barrier": [0, 0.018, 0, 0, 0, 0, 0], "earlier_cycles_that_did_grow_where_the_last_doesn't,_if_ten_or_more": {"275 °C": 16}, "where_the_layer_swings_from_cycle_to_cycle_so_that_the_last_ones'_mean_is_given": "250 and 350 to 475 °C", "C left in broken ligands by its first dose": [6.4, 6.5, 7.6, 12, 13, 13, 12], "at_225_°C_where_the_cycles_give_no_growth": {"left_on_each_nm2": {"O*": 7.6, "CF3C(O)O*": 4.1, "F*": 3.5, "IrO3*": 1.5}}}, "RPBE": {"outcomes": {"50 °C": "etching, with solid IrO2 favoured", "75 to 650 °C": "etching"}, "°C": [100, 150, 200, 250, 300, 350, 400], "Ir in a cycle": [-1.6, -6200000, -5800000, -5500000, -5300000, -5100000, -4900000], "Ir from the precursor alone, with no sink for its carbon": [0, 0, 0, 0, 0, 0, 0], "Ir from the precursor alone, if its residues can form solids, and its carbon graphite, with no barrier": [0, 0, 0, 0, 0, 0, 0], "C left in broken ligands by its first dose": [0, 0, 0, 0, 0, 0, 0]}, "rev-vdW-DF2, if every adsorbate crowds every other": {"50 to 325 °C": "no growth of Ir, with solid IrO2 favoured", "350 °C": "self-limited growth, with solid C favoured", "375 °C": "self-limited growth", "400 °C": "self-limited growth, with solid C favoured", "425 to 650 °C": "etching"}}, "one_simulated_cycle": {"about": "Cycle 35 of rev-vdW-DF2's simulation at 350 °C, on each nm². Only the largest amounts are given.", "doses": [{"dose": "Ir(hfac)(CO)2", "gases_given_off_less_taken_up": {"CF2O(g)": 6.6, "CO2(g)": 5.9, "Ir(hfac)(CO)2(g)": -3.3, "HF(g)": 3.3, "CO(g)": 2.5}, "left_after_its_purge": {"CF*": 5.4, "F*": 3.3, "CCF3*": 1.2}}, {"dose": "O3", "gases_given_off_less_taken_up": {"O2(g)": 5600000, "O3(g)": -3700000, "CO2(g)": 6.3, "CF2O(g)": 1.6, "IrO3(g)": 0.21}, "left_after_its_purge": {"F*": 9.3, "O*": 7.9}}]}, "simulated_window_up_to_400_°C": {"rev-vdW-DF2": "300 to 400 °C", "r²SCAN+rVV10": "325 to 400 °C", "optB88-vdW": "300 to 400 °C", "RPBE": "none", "agreement": "The functionals disagree on whether there is one.", "rev-vdW-DF2, if every adsorbate crowds every other": "375 °C", "rev-vdW-DF2, if the steps whose tops weren't found have no barrier": "300 to 400 °C", "what the precursor's own deposition leaves of each window if its carbon can also become graphite with no barrier": {"rev-vdW-DF2": "300 to 400 °C", "r²SCAN+rVV10": "325 to 400 °C", "optB88-vdW": "300 to 400 °C"}, "caveat": "Within rev-vdW-DF2's window, a long dose of the precursor by itself favours solid C. It might go on decomposing on that solid, which the model can't show, so a real window may end far lower.", "solids_within_a_cycle": "At 350 °C rev-vdW-DF2 favours solid C after Ir(hfac)(CO)2, by 0.42 eV an atom; and IrO2 after O3, by 0.95 eV an atom. The model keeps such atoms on top, for another dose to remove, so a real film may be less pure, or that solid.", "self-limited growth, without the window's other conditions": {"rev-vdW-DF2": "250 and 300 to 400 °C", "r²SCAN+rVV10": "300 to 400 °C", "optB88-vdW": "250 and 300 to 400 °C", "RPBE": "none"}}}